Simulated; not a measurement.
{"formula": "TlSnVI6", "space_group": "P312", "property": "magnetocrystalline anisotropy and orbital moments", "method": {"name": "r²SCAN with spin–orbit coupling, in the projected form, by second variation", "program": "dft", "known_error": "On insulators with first-row d³ or high-spin d⁵ ions in our tests, it missed the measured anisotropy by up to 0.35 meV per magnetic atom. On eight of those in the DFT code, second variation missed by up to 0.13 meV, which was half of that crystal's measured value, and gave the wrong sign for one with a tiny anisotropy. r²SCAN has no unique form for spins that can tilt. On 60 random magnets with small cells, in the DFT code but with older PAW data and coarser k-meshes, the spin–orbit part in its multicollinear form, which we trust less, differed from the projected form's by a median of 21%, and had the other sign for 6. In the projected form, second variation came within 10% of self-consistent runs for 56 of the 58 of those that had both."}, "notes": ["In the calculated order, spins are opposed in all of the V–V pairs at 7.33 Å and in none at 7.55 Å. The real crystal's pattern can be another.", "With so heavy an element, second variation can be a third off a self-consistent result.", "None of the insulators with first-row d³ or high-spin d⁵ ions that we set against measurement had a measured anisotropy over 0.3 meV per magnetic atom. Where the calculated one was larger, PBE and r²SCAN have differed by as much as a factor of two or three.", "The anisotropy is for 0 K, and includes the dipolar energy. We haven't tested the orbital moments against measurements.", "The remaining notes are on the crystal's structure and ground state.", "In our tests on five chlorides and bromides, the gap in r²SCAN with a U was up to 1.5 eV too narrow.", "r²SCAN+U+rVV10 can choose the wrong magnetic order, or give one to a crystal that really has none."], "caution": "The crystal's structure or ground state is in some doubt; see the notes after the results.", "values": {"anisotropy_constant_MJ_per_m3": 1.29, "anisotropy_energy_meV_per_magnetic_atom": 2.9, "easy_axis": "c", "direction_is_clear_of_the_known_error": true, "orbital_moments_μB": {"spins along c": {"V": -0.042, "I": 0.02}, "spins along [1 −1 0]": {"V": -0.033, "I": 0.017}}}, "structure": {"cell": {"a": 7.551, "c": 7.332}, "sites": [["Tl", "1a", 0, 0, 0], ["Sn", "1d", "1/3", "2/3", 0.5], ["V", "1f", "2/3", "1/3", 0.5], ["I", "6l", 0.3743, 0.0186, 0.728]], "relaxed_in": "r²SCAN+U+rVV10 (U = 1 eV on V)", "starting_structure": "a calculated one from the Alexandria database"}, "ground_state": {"method": "r²SCAN+U+rVV10", "program": "dft", "energy_above_hull_meV_per_atom": 50, "magnetic_order": "antiferromagnetic"}, "notes_on_the_results": {"notes": ["Spin–orbit coupling is added to the collinear state by second variation. In r²SCAN the spin moments within atomic spheres are Sn ±0.12, V ±2.45, I ±0.06 μB. This calculation leaves out the U, so its moments and gap differ from the ground state's. Without spin–orbit coupling, and on a rough k-mesh, the gap is about 0.4 eV.", "The easy axis is c. Spins at right angles to it, along [1 −1 0], cost 2.91 meV per magnetic atom more, so K = 1.29 MJ/m³, to within about 0.01 from the k-points and their smearing.", "In meV per magnetic atom, the energy along [1 −1 0] less that along c is made of +2.91 from spin–orbit coupling in second variation and −0.01 from the dipolar fields between the atoms (without a sample's shape). Half the change in each element's spin–orbit energy is Tl −0.16, Sn +0.00, V +0.12, I +2.55. That splits what two elements cause together equally between them, and would add up to the first part if second order were exact.", "Orbital moments are means over a site's atoms, projected on orthogonalised (Löwdin) atomic orbitals, in second variation, and positive where parallel to the atom's spin.", "The dipolar part is summed over the spin density of the run without spin–orbit coupling. It leaves out each atom's field on itself, taking an atom to be all the points that lie nearest to it.", "In its projected form, r²SCAN sees the spin density only along the direction that is being tested, so a tilt of the spins away from that direction has no exchange field.", "The finest k-mesh has 256 points, with a smearing of 0.05 eV. The directions are compared by their free energies at that smearing. The PAW data and the cutoff, of 429 eV, are the defaults of the DFT code.", "The remaining notes are on the crystal's structure and ground state.", "The ground state's band edges weren't searched for again with spin–orbit coupling, so its gap with that may be too wide."]}, "run_times": {"this_property": ["r²SCAN single point (18 atoms, 32 k-points, spin-polarised): 15 s on 8 vCPUs (Intel Xeon).", "NumPy and SciPy, dipolar sum over the spin density: 8 s on 8 vCPUs (Intel Xeon).", "r²SCAN single point with force-theorem magnetic anisotropy, continued from the converged state, 2 runs (18 atoms, 32 k-points, spin-polarised): 51 s and 2.7 min (256-point k-mesh for the non-self-consistent bands) on 8 vCPUs (Intel Xeon).", "Together these used 31 vCPU-minutes."]}}